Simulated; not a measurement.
{"formula": "MgFe2PdO6", "space_group": "R3", "property": "a calculation that gave no result", "of": {"calculation": "a search for hops corrected in HSE06", "settings": {"ion": "O", "by": "vacancy", "directions": 1}}, "method": {"name": "a search for hops corrected in HSE06, for the crystal as relaxed in r²SCAN+U (U = 2.5 eV on Fe)", "program": "dft"}, "notes": ["The remaining notes are on the crystal's structure and ground state.", "In our tests on oxides, the gap in r²SCAN with a U missed measured ones by 0.5 eV on average, and was about as often too wide as too narrow.", "r²SCAN+U can choose the wrong magnetic order, or give one to a crystal that really has none."], "structure": {"cell": {"a": 5.089, "c": 13.796}, "sites": [["Mg", "3a", 0, 0, 0], ["Fe", "3a", 0, 0, 0.2067], ["Fe", "3a", 0, 0, 0.493], ["Pd", "3a", 0, 0, 0.6968], ["O", "9b", 0.03, 0.3561, 0.7712], ["O", "9b", 0.0375, 0.6759, 0.2694]], "relaxed_in": "r²SCAN+U (U = 2.5 eV on Fe)", "starting_structure": "a calculated one, made by putting other elements into a structure from the Materials Project or the Crystallography Open Database and relaxing it with the learned potential PET-OMat"}, "ground_state": {"method": "r²SCAN+U", "program": "dft", "energy_above_hull_meV_per_atom": 34, "magnetic_order": "antiferromagnetic"}, "notes_on_the_results": {"notes": ["No barrier is given for O by vacancies, since two of the vacancy's supercells ended in different magnetic states, with net moments of 0.0 and 2.0 μB. The search ran in the learned potential PET-OMat, in a supercell of 80 atoms that repeats every 10.2 Å, with the crystal's lattice held. The vacancy is made by removing O²⁻, against a uniform background charge. The lattice is r²SCAN+U's, and HSE06's own could give another barrier. r²SCAN+U by the DFT code ran first, and put the saddle that seems to limit the path at 1.18 eV above one form of the vacancy, which needn't be the lowest in r²SCAN+U, with no correction for the cell's size. That isn't HSE06's value. As the potential relaxes it in this supercell, without DFT, the vacancy is lowest at O2. It is 0.02 eV higher at O1. In HSE06, O1 is the lowest, and O2 is 0.10 eV higher. Energies are counted from the vacancy's lowest form, and the potential's values, in the same supercell, are in brackets. Those values and all of the potential's other figures below come from structures that the potential relaxed and DFT didn't. The potential's figures are counted from its own lowest form, which it puts 0.02 eV below the one that is lowest in HSE06. The vacancy's hops calculated in HSE06 are one from O1 to O1, of 2.71 Å along ⟨1 −1 0⟩, with its saddle at 0.90 eV (0.99); one from O2 to O2, of 2.65 Å along ⟨1 −1 0⟩, at 1.05 eV (1.40); one from O1 to O2, of 2.96 Å, at 1.37 eV (1.26); one from O1 to O2, of 2.89 Å along ⟨2 0 −1⟩, at 1.38 eV (1.27); one from O1 to O2, of 2.88 Å along ⟨201⟩, at 1.54 eV (1.31); one from O1 to O2, of 2.90 Å, at 1.61 eV (1.32); one from O1 to O2, of 2.76 Å, at 1.74 eV (1.77). The potential's own energies, on structures that it relaxed and DFT didn't, give 1.27 eV in this supercell. Taken as they stand, DFT's give a path in the ab plane at 1.37 eV. That figure fails a check, so it may be far off, and doesn't count as a value. In the supercell the potential has 1.26 eV for the saddle that limits its own easiest path, and on the same structures, with no atom moved, a second potential, MACE-MPA-0, has 0.95 eV."]}, "run_times": {"this_calculation": ["PBEsol+U single point (20 atoms, 16 k-points, spin-polarised): 5 s on 4 vCPUs (Intel Xeon).", "HSE06 single point, 42 runs (spin-polarised): from 17 s (20 atoms, 16 k-points) to 3.7 min (79 atoms, 1 k-point, charged cell) on 16 vCPUs, summing to 82 min.", "r²SCAN+U single point, 44 runs (spin-polarised): from 6 s (20 atoms, 16 k-points) to 4.0 min (79 atoms, 1 k-point, charged cell) on 4 vCPUs (Intel Xeon), summing to 45 min.", "The learned potential PET-OMat, relaxations and nudged elastic bands for a vacancy's hops, then single points of the smaller cell in MACE-MPA-0 (79 atoms, at least 9 paths, minima and saddles relaxed again with 319 atoms): 4.2 min on 16 vCPUs (Intel Xeon).", "The learned potential PET-OMat, finite-difference Hessian to precondition DFT's steps, 9 runs (79 atoms): 43 to 81 s each on 4 vCPUs, summing to 11 min.", "Together these used 27 vCPU-hours."]}}